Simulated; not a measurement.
{"compound": "Yb(C12H26N5)(C5H5)2", "formula": "C22H36N5Yb", "g_per_mol": 543.6, "ligands_with_charges_guessed_from_their_bond_lengths": {"C12H26N5": "CC(C)N=C(N=C(N(C)C)N(C)C)[N-]C(C)C, bound by 2 N", "C5H5": "c1cc[cH-]c1, bound by 5 C"}, "crystal": "The start is a measured structure (at 293 K, Jie Zhang et al., 2005, doi:10.1021/ic048683x; COD 4308454). As it's used here, it's in P-1 and is made of molecules, with 2 C22H36N5Yb in a primitive cell.", "method": "Plane-wave PAW DFT in VASP 6.6.1, at 520 eV, without spin–orbit coupling. rev-vdW-DF2 relaxed the crystal, with its cell and in its starting symmetry unless a mode at Γ proved clearly unstable, and the free molecule. r²SCAN-D4, r²SCAN+rVV10 and, in all but the dearest crystals, PBE0-D4 are single points on those structures. The compound is taken to stay this crystal and to evaporate whole: melting, other crystal forms, the loss of a ligand and decomposition weren't calculated, so a value doesn't show that it can be sublimed. Each molecule is in a cube that keeps it over 9 Å from its images, with a dipole correction. The crystal's k-mesh is 2×2×2 for its energies, in a primitive cell of 9.5×10.1×12.9 Å, and repeats over at least 10.5 Å for its relaxation. PBE0's exact exchange is cut off at 7 Å in both phases. No larger or smaller molecule was tried in the vapour. Its vibrations weren't calculated, so it has no vapour pressure, and the crystal's stability is untested.", "known_errors": ["In a check against measurements, rev-vdW-DF2 met our marks for enthalpies and temperatures, but missed our mark for changes between like compounds. They're mostly halides, carbonyls, cyclopentadienyls and β-diketonates, with no amide or alkoxide. Some vibrations, single points and gases' shapes were redone after its first scores.", "On 69 measured crystals the enthalpy's mean error was 13% in rev-vdW-DF2, 13% in r²SCAN-D4, 19% in r²SCAN+rVV10 and 11% in PBE0-D4, with biases of +8%, +3%, +17% and +3%. Part of that is the measurements', as two of one compound differ by 13% on average, in the 39 that have several. In rev-vdW-DF2 the change between 92 like pairs was off by 14 kJ/mol (81% of its mean size), with the right sign in 40 of the 53 changes of 10 kJ/mol or more.", "On 29, the kelvins at which a measured pressure is reached were off by 8%, 12%, 8% and 12%, in that order of methods, and the pressures by a mean 1.0, 1.6, 1.0 and 1.7 powers of ten. For the 16 metal-organics, hypothetical packings included, log10 of the calculated pressure over the measured one averaged +1.2, +1.9, +0.1 and +2.4, and 9 M(acac)3's entropies of sublimation were 12 to 20% too high, which r²SCAN+rVV10's high enthalpies offset.", "Hypothetical packings were off by 24% in 25 enthalpies and 15% in 6 temperatures, in rev-vdW-DF2. The worst temperature, ZrBr4's, was off by -44%.", "A second DFT program, our DFT code, repeated 44 early crystals' static energies on the same structures. It differed by a mean 1.5% in r²SCAN+rVV10, but was always lower in rev-vdW-DF2: by 4 to 7% for compounds with carbon, and by up to 18% for halides.", "In small crystals, 680 eV (six tested) or finer grids (five) moved the static energies by 0.6% at most. Another 3 Å on the least vacuum and the mesh's least repeat (eleven) moved them by up to 0.3%, or 2% in SbI3. A larger cell for the vibrations moved six crystals' entropies by up to 1.6%, and their lowest optical modes by up to 7%, but in 39 whose first cell had forces of over 0.04 eV/Å it moved the entropy by up to 6%, and in 17 of those a low mode by 10 to 58%. ", "For a random 30 early molecules of over 35 atoms, a longer search of the gas's shapes, from another seed, gained at most 0.6 kJ/mol (0.3% of the static energy). "], "spin": {"net_unpaired_electrons": "0", "about": "No other spin of the crystal's own molecule was calculated. The 4f shell of Yb is held in the core, and isn't counted."}, "sublimation": [{"change": "Yb(C12H26N5)(C5H5)2, crystal → Yb(C12H26N5)(C5H5)2, gas", "static_energy_kJ_per_mol": {"rev-vdW-DF2": 149.0, "r²SCAN-D4": 129.6, "r²SCAN+rVV10": 154.5, "PBE0-D4": 122.1, "range": "32.4 kJ/mol, 23% of their mean size"}, "enthalpy_at_298_K_kJ_per_mol_guessed_as_2RT_less": {"rev-vdW-DF2": 144.0, "r²SCAN-D4": 124.6, "r²SCAN+rVV10": 149.5, "PBE0-D4": 117.1, "range": "32.4 kJ/mol, 24% of their mean size"}}], "parts_of_the_first_static_energy_kJ_per_mol": {"parting_the_rigid_molecules_in_rev-vdW-DF2": 163.3, "their_relaxing_in_the_gas_in_rev-vdW-DF2": -14.3, "the_D4_term_of_r²SCAN-D4": 90.0, "the_D4_term_of_PBE0-D4": 142.6}, "in_rev-vdW-DF2": {"mean_bonds_Å": {"measured": {"Yb–N": 2.264, "Yb–C": 2.604}, "relaxed_crystal": {"Yb–N": 2.258, "Yb–C": 2.624}, "gas": {"Yb–N": 2.265, "Yb–C": 2.614}}, "crystal": {"density_g_per_cm3": 1.612, "short_contacts_between_molecules_Å": {"H···H": 2.02, "C···H": 2.73, "C···C": 3.49}, "space_group": "P-1", "hall_symbol": "-P 1", "cell_Å_and_degrees": [9.55, 10.118, 12.861, 73.846, 69.845, 86.348], "fractional_sites": "Yb 0.6554 0.8670 0.7516; N 0.0535 0.6843 0.7264; N 0.2200 0.5102 0.6977; N 0.9859 0.4530 0.8410; N 0.8635 0.8325 0.7968; N 0.8231 0.7139 0.6839; C 0.0819 0.5534 0.7543; C 0.2993 0.4061 0.7574; C 0.3143 0.6000 0.5891; C 0.8649 0.4874 0.9339; C 0.9819 0.3103 0.8384; C 0.8439 0.9397 0.9461; C 0.0756 0.9808 0.7685; C 0.8461 0.6970 0.4931; C 0.7633 0.4899 0.6631; C 0.9505 0.8770 0.8545; C 0.8616 0.6223 0.6097; C 0.9146 0.7380 0.7373; C 0.3751 0.8505 0.8894; C 0.3936 0.7428 0.8354; C 0.4618 0.8225 0.9626; C 0.4903 0.6464 0.8773; C 0.5325 0.6958 0.9555; C 0.5307 0.0712 0.6412; C 0.5972 0.1301 0.7019; C 0.6469 0.0275 0.5551; C 0.7546 0.1239 0.6523; C 0.7855 0.0606 0.5617; H 0.4049 0.4518 0.7511; H 0.3273 0.3184 0.7191; H 0.2322 0.3679 0.8489; H 0.2458 0.6703 0.5467; H 0.3784 0.5363 0.5330; H 0.3941 0.6634 0.6020; H 0.8863 0.5900 0.9396; H 0.8570 0.4105 0.0159; H 0.7562 0.4854 0.9217; H 0.8665 0.2795 0.8522; H 0.0159 0.2394 0.9074; H 0.0551 0.2984 0.7549; H 0.7877 0.0273 0.9056; H 0.9028 0.9786 0.9922; H 0.7566 0.8636 0.0097; H 0.1540 0.9321 0.7058; H 0.1375 0.0203 0.8126; H 0.0275 0.0690 0.7216; H 0.7293 0.7266 0.5048; H 0.8767 0.6297 0.4348; H 0.9175 0.7913 0.4526; H 0.7634 0.4381 0.7505; H 0.8011 0.4172 0.6099; H 0.6469 0.5143 0.6689; H 0.0041 0.7877 0.8971; H 0.9796 0.5935 0.5939; H 0.3081 0.9402 0.8758; H 0.3393 0.7346 0.7752; H 0.4716 0.8862 0.0158; H 0.5270 0.5517 0.8533; H 0.6076 0.6465 0.0007; H 0.4113 0.0595 0.6591; H 0.5385 0.1735 0.7734; H 0.6327 0.9781 0.4940; H 0.8367 0.1622 0.6792; H 0.8954 0.0427 0.5052"}, "gas": {"Yb(C12H26N5)(C5H5)2": {"search": "The learned potential OrbMol-v2 relaxed 40 shaken starts, with any groups turned, and no other isomer tried. DFT relaxed the shape that it has in the crystal's start, and the potential's lowest. They ended within 0.3 kJ/mol. One ring was then turned halfway to its next atom and it was relaxed again, which gained under 0.3 kJ/mol, if anything.", "ligand_atoms_at_bonding_distance": "Yb has 10 C and 2 N", "dipole_D": 6.31, "structure_Å": "Yb 0.793 -0.868 0.824; N -1.129 2.117 -1.160; N -2.866 3.042 -2.382; N -1.978 1.007 -3.107; N 0.844 1.014 -0.424; N -1.142 0.001 0.009; C -1.948 2.025 -2.168; C -3.040 3.600 -3.719; C -3.048 4.014 -1.314; C -0.839 0.120 -3.275; C -3.235 0.492 -3.631; C 3.088 1.544 -1.190; C 1.670 3.318 -0.086; C -3.053 0.849 1.330; C -3.053 -1.465 0.322; C 1.669 2.074 -0.986; C -2.589 -0.017 0.149; C -0.494 1.042 -0.561; C 0.765 -3.421 0.274; C 0.428 -2.767 -0.943; C 2.118 -3.117 0.572; C 1.565 -2.047 -1.384; C 2.610 -2.258 -0.442; C 1.015 -1.566 3.331; C 2.180 -0.812 3.029; C -0.099 -0.691 3.274; C 1.782 0.531 2.794; C 0.374 0.607 2.940; H -2.448 4.529 -3.829; H -4.099 3.842 -3.903; H -2.701 2.887 -4.478; H -3.079 3.502 -0.346; H -3.998 4.543 -1.480; H -2.226 4.755 -1.286; H 0.089 0.649 -3.025; H -0.792 -0.197 -4.330; H -0.912 -0.778 -2.635; H -3.397 -0.543 -3.274; H -3.232 0.473 -4.735; H -4.070 1.113 -3.286; H 3.514 1.216 -0.225; H 3.745 2.324 -1.603; H 3.096 0.681 -1.874; H 0.644 3.683 0.060; H 2.270 4.127 -0.535; H 2.100 3.074 0.898; H -2.683 0.433 2.279; H -4.154 0.896 1.377; H -2.663 1.874 1.233; H -2.778 -2.075 -0.552; H -4.145 -1.517 0.455; H -2.578 -1.913 1.211; H 1.264 2.379 -1.974; H -3.075 0.379 -0.766; H 0.108 -4.062 0.861; H -0.538 -2.812 -1.442; H 2.677 -3.470 1.437; H 1.629 -1.433 -2.280; H 3.617 -1.845 -0.501; H 0.983 -2.628 3.568; H 3.200 -1.192 2.999; H -1.136 -0.966 3.462; H 2.443 1.359 2.543; H -0.236 1.496 2.795"}}}, "run_times": ["r²SCAN single point on a molecule, to choose its spin, in VASP (64 atoms): 76 s on 16 vCPUs (AMD EPYC).", "rev-vdW-DF2 relaxation of a crystal and its cell in VASP (128 atoms): 3,004 s on 16 vCPUs (AMD EPYC).", "single points on a crystal, up to r²SCAN+rVV10, in VASP (128 atoms): 701 s on 16 vCPUs (Intel Xeon).", "single points on a crystal, up to PBE0, in VASP (128 atoms): 3,976 s on 32 vCPUs (AMD EPYC).", "rev-vdW-DF2 single point on a molecule in its crystal's shape, in VASP (64 atoms): 191 s on 16 vCPUs (Intel Xeon).", "a search of a molecule's shapes, with the learned potential OrbMol-v2 (64 atoms): 550 s on 8 vCPUs (AMD EPYC).", "rev-vdW-DF2 relaxation of a molecule in VASP, 3 runs (64 atoms): 1,449 to 3,458 s each on 16 vCPUs (AMD EPYC, Intel Xeon).", "single points on a molecule, up to r²SCAN+rVV10, in VASP (64 atoms): 483 s on 16 vCPUs (Intel Xeon).", "single points on a molecule, up to PBE0, in VASP (64 atoms): 355 s on 16 vCPUs (AMD EPYC)."]}